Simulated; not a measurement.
{"formula": "Ta3N5", "space_group": "Cmcm", "property": "point defect", "of": {"defect": "Sb on Ta's site", "site": ["Ta", "8f", 0, 0.1334, 0.56]}, "method": {"name": "DD-RSH-CAM supercell at one k-point, with the atoms relaxed from where r²SCAN left them after a search in PBEsol, and corrected for its size, with r²SCAN's changes of energy in a larger supercell of 160 atoms", "program": "VASP 6.6.1, with our DFT code for the band gap and the permittivities, and pydefect 0.10.1 for the correction", "known_error": "This sort of defect wasn't checked systematically, but donors' levels deeper than 0.1 eV were 0.4 eV from measured ones on average, and anion vacancies' 0.2 eV; those tests had no larger supercell and no relaxation in the hybrid. This method failed a later check on impurities of many sorts, though it would have passed without the cases in Ge. It missed 6 of 24 measured levels, and we allowed at most a fifth. With each missed one put at a band edge, it was off by 19% of the gap on average, and a guess of mid-gap by 28%. That leaves out 82 more, which it hadn't settled or hadn't been run for. Of the 17 in hosts other than Ge it missed 3, and was off by 14%, against that guess's 25%."}, "notes": ["VASP then relaxed the perfect cell and five of the defect's structures in DD-RSH-CAM, on the same lattice. The perfect cell's atoms moved by up to 0.01 Å, which gained 0.04 eV, and the defect's structures were given the same moves beforehand. The valence-band top is the perfect cell's highest level, moved by r²SCAN's step from its k-point to the true top. The gap of 2.35 eV is DD-RSH-CAM's by our DFT code on r²SCAN's structure, plus the 0.01 eV by which relaxing widened it at the cell's k-point. These values leave out spin–orbit coupling, which hardly changes the ground state's gap. DD-RSH-CAM's share of exact exchange falls from 100% at short range to 11% at long range, which is the inverse of the crystal's electronic permittivity, and is half way between at 0.3 Å. Where a band edge is made of d levels whose shell isn't full, DD-RSH-CAM's gap can be far too wide: by 1 to 3 eV in the monoxides from MnO to NiO (Liu et al., 2020, J. Phys.: Condens. Matter 32, 015502). In our tests it is 0.7 eV too wide in TiO₂, whose shell is empty, and in LiCoO₂, whose cobalt has no moment, it is 6.5 eV where HSE06 gives 4.2.", "An electron that might trap itself beside it wasn't sought. This Sb has no valence electron left to give once the defect's charge is 0, so at +2 the further holes are on the host's atoms. Only the nearest neighbours are listed, so longer bonds may be left out. An element's sites are numbered in the order in which the structure lists them.", "The remaining notes are on the crystal's structure and ground state.", "The gap in r²SCAN is typically 20 to 30% too narrow, by our tests."], "values": {"host_band_gap_eV": 2.35, "stable_charges": null, "transition_levels": [{"charges": "+2/0", "above_valence_band_eV": null, "below_conduction_band_eV": null}]}, "structure": {"cell": {"a": 3.873, "b": 10.26, "c": 10.296}, "sites": [["Ta", "4c", 0, 0.1968, 0.25], ["Ta", "8f", 0, 0.1334, 0.56], ["N", "4c", 0, 0.7631, 0.25], ["N", "8f", 0, 0.047, 0.1188], ["N", "8f", 0, 0.3079, 0.0741]], "relaxed_in": "r²SCAN", "starting_structure": "a measured one from the Crystallography Open Database"}, "ground_state": {"method": "r²SCAN", "program": "our DFT code", "energy_above_hull_meV_per_atom": 0, "magnetic_order": "none"}, "notes_on_the_results": {"notes": ["Charges from +2 to −2 were calculated, in a supercell of 80 atoms whose images lie 10.3 Å apart. There, at one mean-value k-point, away from Γ, VASP relaxed 56 defect structures with PBEsol, and then, with r²SCAN, the best at each charge that the defect held. A relaxation stops, often at its first step in the second functional, once it is predicted to gain under 4 meV more in the first or 8 meV in the second, and that gain is counted. One that runs out of steps may have up to 50 meV left. The size correction (after Kumagai and Oba) uses a static permittivity of 33 to 56 by axis. Each of two sites of Ta had its own search through the charges. The numbers here are for the site Ta2, on which the defect costs least in r²SCAN, to within 0.1 eV, in mid-gap.", "With r²SCAN, VASP also relaxed the states that are stable or nearly so in a larger supercell, of 160 atoms whose images lie 12.9 Å apart, and corrected them likewise. That changed their energies by −0.01 eV at 0 and +0.04 eV at −2. DD-RSH-CAM wasn't run in that cell, and its energies at those charges are given the same changes.", "As the Fermi level rises through the gap, the defect's charge seems to go from +2 to 0. (+2/0) isn't settled: at a charge of +1, its electron might trap itself in so polar a crystal, and no distortion that would trap it was calculated. Whatever that state's energy, the charges +2 and 0 cross 0.05 eV above the valence-band top and 2.30 eV below the conduction-band bottom. The charge of 0 may not be stable at all, since the state at a charge of +1 may lie lower. No negative state was found to be stable in the gap (though the crossing (0/−2) lies only 0.03 eV inside the conduction band).", "Counting from the valence-band top, the study from r²SCAN's energies, in HSE06's gap of 2.2 eV, has no level in the gap.", "At a charge of 0, it has 6 N at 1.99 to 2.24 Å, where Ta had 6 N at 1.94 to 2.26 Å. At a charge of +2, it has 6 N at 1.94 to 2.42 Å, where Ta had 6 N at 1.94 to 2.26 Å, and lies 0.3 Å off the site, and one N atom has moved 0.9 Å off its site, and two N have formed a bond of 1.58 Å.", "In DD-RSH-CAM some of the charge is in a band at a charge of +1, so that state is left out.", "The defect's own relaxation in DD-RSH-CAM gained 0.03 eV at +2, 0.01 eV at 0, 0.01 eV at −1 and 0.02 eV at −2.", "The levels on the other site are only for information, and are from r²SCAN's energies in the first supercell, counted from HSE06's valence-band top. On Ta1 it costs 0.01 eV less in mid-gap, and has (0/−2) at 2.15 eV.", "These further numbers aren't settled. A state at a charge of +1 isn't counted, since some of the charge is in a band. If it is counted, then by DD-RSH-CAM's own states, at +2, +1, 0, −1 and −2, (+2/+1) lies 0.06 eV inside the conduction band. The energy of so spread an electron depends on the cell. At its one k-point, the perfect crystal's lowest empty level lies 0.45 eV above the conduction-band bottom, and the electron gains up to 0.19 eV by exchange with itself.", "The functionals r²SCAN and HSE06 agree that this defect stays neutral, with no donor or acceptor level. The defect has no settled list of charges in DD-RSH-CAM. No level has a value in two of them. These results aren't independent: each hybrid starts from r²SCAN's structures and spins and tries no other charge, and r²SCAN takes HSE06's band edges.", "Across a series of dopants on Ta's site in this crystal, r²SCAN and HSE06 agree on the trend of the levels that both give as values. Among 7 dopants, 10 pairs of those levels have the same charges and lie at least 5% of the gap apart in some functional, and both put 10 of these pairs in the same order. That leaves out any level that one of them doesn't settle, on which they may agree less. On whether a dopant can turn positive, negative, both or neither anywhere in the gap, they agree for 10 of the 10 whose stable charges both give. DD-RSH-CAM has too few of those levels to be compared."]}, "run_times": {"this_property": ["Our DFT code, r²SCAN DFPT permittivity and Born charges with their ground state (16 atoms, 80 k-points, further k-points of its own for the field's response): 34 s on 16 vCPUs (Intel Xeon).", "Our DFT code, RPA@r²SCAN dielectric matrix at one q-point with its ground state (16 atoms, 3 k-points, 853 empty bands, 150 eV screening cutoff): 14 s on 16 vCPUs (AMD EPYC).", "Our DFT code, DD-RSH-CAM single point (16 atoms, 81 k-points): 90 s on 16 vCPUs (Intel Xeon).", "Our DFT code, DD-RSH-CAM's screened stand-in single point with band energies (16 atoms, 81 k-points, bands at 10 k-points): 2.2 min on 16 vCPUs (AMD EPYC).", "Our DFT code, r²SCAN single point (16 atoms, 48 k-points): 7 s on 4 vCPUs (AMD EPYC).", "Our DFT code, HSE06 single point with band energies (16 atoms, 81 k-points, bands at 10 k-points): 2.4 min on 16 vCPUs (AMD EPYC).", "Our DFT code, r²SCAN single point with band energies (16 atoms, 96 k-points, bands at 4 k-points): 10 s on 4 vCPUs (AMD EPYC).", "Our DFT code, r²SCAN DFPT Γ-point phonons, permittivity and Born charges with their ground state (16 atoms, 80 k-points, further k-points of its own for the field's response): 58 s on 16 vCPUs (Intel Xeon).", "pydefect, finite-size charge corrections, 64 runs: 2 to 4 s each on 4 vCPUs, summing to 2.4 min.", "Its runs, timed or not, include those on the perfect crystal, and the semilocal search for the defect's structures."]}}